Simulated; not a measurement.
{"formula": "Yb3PbO", "space_group": "Pm-3m", "property": "Seebeck coefficient against doping and temperature", "of": {"carriers": "holes"}, "method": {"name": "Boltzmann equation at a constant relaxation time, on r²SCAN's bands with spin–orbit coupling", "program": "The DFT code and BoltzTraP2 26.3.1", "known_error": "In our tests on six undoped semimetals at 300 K, it had the wrong sign in four, and missed the measured coefficients by 9 to 177 μV/K. In later tests with the DFT code on ScAs and WSi₂, whose bands overlap by over 1 eV, it had the right signs, and missed their small coefficients by up to 7 μV/K. In our tests on 18 doped crystals with gaps under 1 eV in r²SCAN, it missed 76 measured coefficients by 24 μV/K in the median, and nine in ten by under 100."}, "notes": ["BoltzTraP2 interpolated the bands from 140 k-points that symmetry leaves distinct, and misses further points near the edges by about 1 meV.", "Each mass is that of one parabolic band with as many holes and the same conductivity or Seebeck coefficient. Those are of the holes alone, and count the undoped crystal's own among them.", "While one sign of carrier conducts, the coefficient depends on how the relaxation time changes with energy, and not on its length. The second set of values has scattering in proportion to the density of states, which in doped crystals missed measurements by more, nearly always falling short, and sometimes had the wrong sign. Among undoped semimetals it had the measured sign in CoSi, NbP, NbAs, TaAs and ScAs, but on r²SCAN's bands not in Fe₂VAl.", "Doping only moves the Fermi level in the static crystal's bands, which is crude at 10²¹ per cm³. Phonon drag and polarons are left out, and whether the crystal can be so doped or so heated isn't calculated.", "The remaining notes are on the crystal's structure and ground state.", "r²SCAN binds trivalent Yb too weakly, by about 0.6 eV for each Yb atom beyond its usual error, and divalent YbCl₂ by 0.4, in our tests against measurement."], "caution": "Some of these results are doubtful; see the notes after them.", "values": {"net_doping_per_cm3": [1e+18, 1e+19, 1e+20, 1e+21], "seebeck_coefficient_microvolt_per_K": {"300 K": [-65, -65, -66, -72], "600 K": [-82, -82, -83, -87], "900 K": [-98, -98, -99, -102]}, "seebeck_coefficient_with_scattering_by_density_of_states_microvolt_per_K": {"300 K": [-86, -86, -88, -108], "600 K": [-63, -63, -64, -73], "900 K": [-56, -56, -57, -62]}, "conductivity_over_relaxation_time_1e18_per_ohm_m_s": {"300 K": [23, 23, 22, 19], "600 K": [46, 46, 45, 40], "900 K": [75, 75, 74, 68]}, "undoped_seebeck_coefficient_microvolt_per_K": {"300 K": -65, "600 K": -82, "900 K": -98}, "undoped_seebeck_coefficient_with_scattering_by_density_of_states_microvolt_per_K": {"300 K": -86, "600 K": -63, "900 K": -56}, "undoped_conductivity_over_relaxation_time_1e18_per_ohm_m_s": {"300 K": 23, "600 K": 46, "900 K": 75}, "undoped_carriers_of_each_sign_per_cm3": {"300 K": 8.2e+20, "600 K": 1.6e+21, "900 K": 2.5e+21}, "fermi_level_below_the_valence_band_top_eV": {"300 K": [-0.01, -0.01, -0.01, 0.01], "600 K": [-0.1, -0.1, -0.1, -0.08], "900 K": [-0.19, -0.18, -0.18, -0.16]}, "conductivity_mass_in_electron_masses": {"300 K": [40, 40, 40, 43], "600 K": [130, 130, 130, 130], "900 K": [220, 220, 220, 220]}, "seebeck_mass_in_electron_masses": {"300 K": [18, 18, 18, 18], "600 K": [21, 21, 21, 21], "900 K": [23, 23, 23, 23]}, "overlap_of_these_bands_eV": 0.06}, "structure": {"cell": {"a": 4.789}, "sites": [["Yb", "3c", 0, 0.5, 0.5], ["Pb", "1a", 0, 0, 0], ["O", "1b", 0.5, 0.5, 0.5]], "relaxed_in": "r²SCAN", "starting_structure": "a measured one from the Crystallography Open Database"}, "ground_state": {"method": "r²SCAN", "program": "dft", "energy_above_hull_meV_per_atom": 0, "magnetic_order": "none"}, "notes_on_the_results": {"notes": ["The undoped crystal's own electrons and holes change the coefficient by 10 μV/K or more up to 10²¹ per cm³ at 300 K, up to 10²¹ at 600 K and up to 10²¹ at 900 K, and the second set's often at heavier doping and lower temperature too. Those values, of which some even have their sign reversed, hang on the overlap, and on giving electrons and holes the same relaxation time. r²SCAN can close a real gap.", "The holes are so heavy that they may hop rather than move in bands, which the calculation assumes.", "The bands have an overlap of 0.06 eV, against an overlap of 0.34 eV without spin–orbit coupling. A narrow gap or an overlap can change much with the method, and these results with it. r²SCAN puts empty f bands too low and filled ones too high, so these results would be unreliable if the narrow f bands of Yb lay near a band edge, which this calculation doesn't tell.", "Within 0.3 eV of their top, the valence bands have maxima at Γ (one valley), at X (one valley, 0.05 eV lower), at R (one valley, 0.07 eV lower), at Γ (one valley, shared by 2 bands, 0.09 eV lower) and further off at other points. Valleys with a barrier of under 15 meV between them count as one.", "The holes are so heavy that their band is probably the f band of Yb, so these values are unreliable.", "If the real crystal has a gap, even HSE06 may leave it too narrow or closed, since the structure was relaxed without one, which can move the bonds that set it.", "The undoped values hang on the overlap, and the coefficient above all on the assumption that electrons and holes have the same relaxation time.", "No doping that was calculated gives the coefficient the carriers' own sign, so they have no power factor.", "The remaining notes are on the crystal's structure and ground state.", "r²SCAN puts ytterbium's filled 4f states too high, which often closes a gap. In that functional the crystal's electrons nearly fill whole bands, so the real one may well be a semiconductor.", "Spin–orbit coupling takes the ground state's density of states at the Fermi level from 0.29 to 7.77 per eV per atom. So large a change may come from a sharp peak, and is then unreliable."]}, "run_times": {"this_property": ["r²SCAN+SOC single point with band energies (5 atoms, 500 k-points, bands at 28 k-points): 24 s on 4 vCPUs (AMD EPYC).", "r²SCAN+SOC single point with band energies, 2 runs (5 atoms, 500 k-points): 10 s (bands at 62 k-points) and 11 s (bands at 78 k-points) on 16 vCPUs (AMD EPYC).", "BoltzTraP2, band interpolation and Boltzmann transport (5 atoms, 20 bands, 140 irreducible k-points): 8 s on 4 vCPUs (AMD EPYC).", "BoltzTraP2, band interpolation and search for valleys (5 atoms, 20 bands, 140 irreducible k-points): 4 s on 4 vCPUs (AMD EPYC).", "Together these used 8.0 vCPU-minutes."]}}